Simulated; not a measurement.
{"formula": "Na2TlAgF6", "space_group": "R3", "property": "relaxed structure and formation energy", "method": {"name": "r²SCAN", "program": "our DFT code", "known_error": "On oxides and halides in our tests, it missed measured formation enthalpies by 0.07 eV per atom and volumes by 1% on average. Its competing phases and elements may have used any of our builds. Put on one zero, their energies agreed within 0.13 meV per atom in nine of ten, but about one magnetic run in fifty ended in another state."}, "notes": ["A learned potential took the relaxation's first steps, and DFT finished it. No distortion of lower symmetry was looked for, except any that an order of spins or orbitals brings, so the crystal may be unstable against one.", "The values with spin–orbit coupling rest on a further run, with no atom moved. All the others leave it out. In our tests on six compounds, our DFT code and VASP differed by 0.01 eV per atom on average in the coupling's effect on the formation energy.", "The hull is built from a list of measured and predicted phases of these elements, in the same method. Most of those were relaxed by a learned potential and then loosely by DFT, which in a few left the potential's cell as it was.", "In our tests the cohesive energies of 22 transition metals missed by 0.4 eV per atom on average, and a compound carries its elements' errors in proportion.", "Without spin–orbit coupling, which lowers free atoms of Tl, Pb, Bi and Po, the cohesive energy is too high.", "A label such as Na1 counts that element's sites, in the structure's order.", "The formation energy is relative to bcc Na, hcp Tl, fcc Ag and F₂ molecules.", "r²SCAN puts Cu's and Ag's filled d levels too high, so such a compound's gap is typically 1 to 2 eV too narrow, and can close."], "structure": {"cell": {"a": 5.828, "c": 15.24}, "sites": [["Na", "3a", 0, 0, 0], ["Na", "3a", 0, 0, 0.4921], ["Tl", "3a", 0, 0, 0.7003], ["Ag", "3a", 0, 0, 0.2136], ["F", "9b", 0.0213, 0.7286, 0.604], ["F", "9b", 0.0276, 0.3445, 0.7641]], "relaxed_in": "r²SCAN", "before_relaxation": {"source": "a calculated one from the Alexandria database", "space_group": "R3", "cell": {"a": 5.929, "c": 15.691}, "sites": [["Na", "3a", 0, 0, 0], ["Na", "3a", 0, 0, 0.4931], ["Tl", "3a", 0, 0, 0.7003], ["Ag", "3a", 0, 0, 0.2116], ["F", "9b", 0.0148, 0.7236, 0.6062], ["F", "9b", 0.0284, 0.3415, 0.7655]]}}, "values": {"formation_energy_eV_per_atom": -2.233, "energy_above_hull_meV_per_atom": 24, "cohesive_energy_eV_per_atom": 3.47, "band_gap_eV": 1.31, "gap_is_direct": false, "least_direct_gap_eV": 1.32, "density_g_per_cm3": 5.25, "volume_Å3_per_atom": 14.94, "magnetic_order": "none", "formation_energy_with_spin_orbit_eV_per_atom": -2.219, "band_gap_with_spin_orbit_eV": 1.24, "least_direct_gap_with_spin_orbit_eV": 1.24, "dimensions_of_bonding": 3, "is_polar": true, "nearest_neighbours_Å": {"Tl–F": 2.16, "Na–F": 2.24, "Ag–F": 2.36}, "neighbours": {"Na1": "6 F (3 at 2.24 and 3 at 2.36 Å) [NaF₆ octahedron, angles 79 to 103°]", "Na2": "6 F (3 at 2.27 and 3 at 2.37 Å) [NaF₆ octahedron, angles 74 to 104°]", "Tl": "6 F (3 at 2.16 and 3 at 2.21 Å) [TlF₆ octahedron, angles 81 to 101°]", "Ag": "6 F (3 at 2.36 and 3 at 2.55 Å) [AgF₆ octahedron, angles 77 to 107°]", "F1": "1 Tl at 2.21 Å, 2 Na at 2.24 and 2.37 Å and 1 Ag at 2.36 Å", "F2": "1 Tl at 2.16 Å, 2 Na at 2.27 and 2.36 Å and 1 Ag at 2.55 Å"}, "shortest_distances_of_other_pairs_Å": {"Na–Tl": 3.17, "Na–Ag": 3.26}, "lowest_mixture_of_other_formulas": [{"formula": "Na2TlF5", "space_group": "Pnma", "share_of_atoms": 0.8, "formation_energy_eV_per_atom": -2.532, "structure_is_by_analogy": true}, {"formula": "AgF", "space_group": "P6_3/mmc", "share_of_atoms": 0.2, "formation_energy_eV_per_atom": -1.159, "structure_is_from": "our own calculations"}], "energy_above_that_mixture_meV_per_atom": 24}, "notes_on_the_results": {"notes": ["Through its 6 F, Na1 shares a face with 1 Ag, edges with 3 Tl, and corners with 6 Na (Na–F–Na 127 to 137°) and 3 Ag. Through its 6 F, Na2 shares a face with 1 Tl, edges with 3 Ag, and corners with 6 Na (Na–F–Na 127 to 137°) and 3 Tl. Through its 6 F, Tl shares a face with 1 Na, edges with 3 Na, and corners with 3 Na and 6 Ag. Through its 6 F, Ag shares a face with 1 Na, edges with 3 Na, and corners with 3 Na and 6 Tl.", "The AgF in the mixture lies 20 meV per atom below a measured form, which is in space group Fm-3m (COD 9008598).", "Learned potentials relaxed some other structures of this formula and put them higher, and DFT didn't calculate them. The nearest is in space group Fm-3m, and is estimated to lie about 205 meV per atom higher.", "The relaxed crystal is itself among the listed phases, one from Alexandria.", "No moments survive from a start with parallel spins.", "The band gap is indirect, from the zone-boundary point k = (0, 0.5, 1) to Γ. The least direct gap lies at Γ. Here k is in the reciprocal axes of the conventional cell."]}, "run_times": {"relaxation_and_ground_state": ["The learned potential PET-MAD, first guess at the structure, which DFT may not use (10 atoms): 10 s on 4 vCPUs (AMD EPYC).", "Our DFT code, r²SCAN single point, 3 runs (10 atoms): from 7 s (50 k-points) to 17 s (320 k-points) on 4 vCPUs (Intel Xeon), summing to 34 s.", "Our DFT code, r²SCAN relaxation (10 atoms, 4×4×4 k-mesh, 6 steps): 12 s on 4 vCPUs (Intel Xeon).", "Our DFT code, r²SCAN single point with band energies, 2 runs (10 atoms, 4×4×4 k-mesh): 7 s (bands at 25 k-points) and 17 s (bands at 80 k-points) on 4 vCPUs (Intel Xeon).", "Our DFT code, r²SCAN+SOC single point with band energies (10 atoms, 50 k-points, bands at 8 k-points): 11 s on 4 vCPUs (Intel Xeon).", "Together these used 6.1 vCPU-minutes."]}}